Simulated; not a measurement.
{"formula": "TiIr3Al2", "space_group": "P4/mmm", "property": "optical response and colour of a metal", "method": {"name": "r²SCAN", "program": "dft", "known_error": "In our tests on 21 metals, its reflectance near 633 nm missed the measured one by 4 percentage points in the median, but by 19 to 28 in copper, TiN and AuAl₂, and in an earlier test by 38 in VN."}, "notes": ["The spectrum is that of independent particles, without local fields or spin–orbit coupling. The free electrons' damping isn't calculated, but taken as 0.1 eV. The transitions between bands are smeared by 0.1 eV, and their lifetimes, which would smooth peaks and dips, are left out.", "A reflectance is a flat surface's at normal incidence, and the colour is that of its mirror reflection in daylight. They and ε are means over polarisations. The film is free-standing and has that mean ε, and the sunlight is AM1.5G. The sphere is far smaller than the wavelength, and a value for a range is a mean over photon energy. The dip is the lowest clear local minimum from 390 to 750 nm, and its place is only rough.", "The lowest plasmon is taken as the first energy at which ε₁ rises through zero with an ε₂ under 2, or under 5 if that zero is sharp. The strongest peak of energy loss can lie far higher."], "structure": {"cell": {"a": 2.926, "c": 9.762}, "sites": [["Ti", "1a", 0, 0, 0], ["Ir", "1d", 0.5, 0.5, 0.5], ["Ir", "2h", 0.5, 0.5, 0.1812], ["Al", "2g", 0, 0, 0.34]], "relaxed_in": "r²SCAN", "starting_structure": "a calculated one from the Alexandria database"}, "values": {"unscreened_plasma_energy_of_free_electrons_eV": 5.53, "least_unscreened_plasma_energy_over_polarisations_eV": 5.21, "polarisation_of_plasmon_and_onset": "along c", "lowest_plasmon_eV": 7.57, "interband_onset_eV": null, "reflectance_percent": {"450 nm": 46, "550 nm": 48, "633 nm": 52, "650 nm": 53}, "permittivity_at_633_nm": {"ε1": 6.1, "ε2": 16}, "dip_in_reflectance": {"wavelength_nm": 400, "reflectance_percent": 44}, "interband_ε2": {"0.5 eV": 23, "0.75 eV": 15, "1 eV": 7.5, "1.25 eV": 10, "1.5 eV": 19, "2 eV": 15, "3 eV": 15, "5 eV": 11}, "colour_CIELAB": {"L*": 75, "a*": 3, "b*": 3, "C*": 4}, "sunlight_absorbed_by_an_opaque_piece_percent": 47, "daylight_through_a_10_nm_film_percent": 26, "width_of_hyperbolic_range_eV": 0.0, "absorption_of_a_small_sphere_in_water_um2_per_um3": {"400 to 700 nm": 12, "700 to 1350 nm": 6.7}, "mean_interband_ε2_from_800_to_2500_nm": 14}, "ground_state": {"method": "r²SCAN", "program": "dft", "energy_above_hull_meV_per_atom": 32, "magnetic_order": "none"}, "notes_on_the_results": {"notes": ["The free electrons' plasma energy is 5.53 eV (5.2 across c and 6.1 along c). The plasmon is given for light polarised along c, where the crystal conducts best. That polarisation's ε₁ first rises through zero at 1.20 eV, but with an ε₂ of 20 that is too damped to count as a plasmon. The lowest zero that is sharp, or has little loss, is the plasmon at 7.57 eV. By axis, the lowest plasmons are: none under 8 eV (a zero at 1.14 eV is too damped) across c and 7.57 eV (a zero at 1.20 eV is too damped) along c.", "Up to 8 eV, the mean ε₂ of the transitions between bands has a local peak of 21 at 1.6 eV. For light polarised along c, the ε₂ of the transitions between bands is already over 1 at 0.3 eV, the lowest energy that is looked at, so no onset is given. A clear window, in which it stays under 1 just above the plasmon, is looked for only where the plasmon lies under 5 eV.", "At 633 nm, by axis, ε is 14 + 17i across c and −9.4 + 12i along c. Depending on the polarisation, it reflects 46% across c and 65% along c, a contrast of 19 points.", "Between 0.5 and 5 eV, a small sphere of it in water absorbs with its most prominent peak at 1.09 eV, where its cross-section for each volume is 13 μm² per μm³ and ε is −3.0 + 6.9i for the polarisation that absorbs most. By 5 eV that cross-section has risen further, to 50. The sphere's plasmon needs ε₁ near −3.5 and a small ε₂.", "From 1.51 eV to 2.30 eV, ε₁ is negative for one polarisation and positive for another, and that is the widest of several such stretches. But to count as hyperbolic it has to be larger in size than ε₂ in both, and no such range is 0.05 eV wide. Within that stretch it comes nearest at 1.89 eV, where ε is 13 + 16i across c and −13 + 15i along c."]}, "run_times": {"this_property": ["r²SCAN single point with independent-particle optics (6 atoms, 726 k-points, 363-point k-mesh for the optics, 83 bands, k·p interpolation between the k-points): 53 s on 4 vCPUs (AMD EPYC)."]}}